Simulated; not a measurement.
{"material": "amorphous Hf₅₇Si₄₃ oxynitride with 12% N", "nominal_atomic_percent": {"Hf": 19.75, "N": 7.84, "O": 57.52, "Si": 14.9}, "how_its_cells_were_made": "The learned potential PET-MAD-S 1.6 cooled 6 melts of about 101 atoms (starting temperature 4200 to 4500 K) at 92 to 99 K/ps, with its pressure corrected to DFT's, to 45% of their starting temperature, and then to 300 K in a few ps. VASP, in r²SCAN+rVV10 without spin, then relaxed each glass's atoms and volume at 0 K. Springs kept the hot anions from pairing. So fast a quench leaves more disorder than a real glass has, and the composition may really crystallise or unmix.", "cell": "Number 5 of 6. One cell's values scatter about the glass's.", "atoms_in_the_cell": {"Hf": 20, "N": 8, "O": 58, "Si": 15}, "structure": {"method": "A learned potential's quench, last relaxed in r²SCAN+rVV10 by our DFT code.", "cubic_cell_side_angstrom": 10.769, "positions_angstrom": {"Hf": [[3.52, 2.74, 7.85], [4.13, 8.48, 1.03], [7.32, 7.6, 2.34], [5.26, 9.54, 3.88], [6.28, 5.82, 4.62], [2.4, 0.82, 4.6], [8.57, 6.9, 7.46], [3.21, 6.61, 6.87], [1.34, 3.79, 5.07], [10.16, 3.5, 7.92], [8.62, 0.19, 3.88], [3.51, 3.1, 2.63], [2.83, 6.67, 3.69], [6.77, 0.39, 1.4], [5.85, 2.25, 4.58], [10.18, 6.47, 4.96], [6.1, 8.41, 9.26], [0.6, 8.24, 8.33], [5.57, 5.43, 8.6], [3.96, 0.49, 10.19]], "N": [[10.38, 8.12, 6.49], [6.15, 7.79, 4.02], [0.54, 0.65, 0.48], [9.76, 7.38, 9.2], [7.64, 3.66, 4.91], [6.84, 5.66, 2.65], [10.52, 4.79, 9.64], [1.27, 10.31, 5.85]], "O": [[2.64, 8.61, 7.59], [9.27, 7.2, 2.94], [4.29, 4.16, 1.16], [8.23, 6.72, 5.35], [2.36, 4.87, 10.49], [0.07, 2.88, 6.2], [9.16, 10.42, 10.08], [5.82, 2.77, 6.54], [2.3, 1.42, 9.3], [10.05, 9.58, 4.07], [2.84, 2.44, 6.02], [4.25, 1.28, 3.77], [8.16, 3.37, 7.8], [4.28, 6.06, 5.1], [0.88, 7.3, 3.32], [8.87, 0.36, 1.75], [5.41, 1.72, 0.42], [4.38, 9.24, 9.84], [10.25, 4.53, 4.2], [3.26, 6.64, 1.54], [6.88, 4.07, 0.4], [10.41, 1.76, 8.87], [3.73, 8.5, 3.05], [3.87, 10.14, 5.48], [6.71, 10.3, 10.05], [3.92, 4.79, 7.58], [6.93, 1.48, 3.04], [1.74, 2.42, 3.63], [1.72, 10.66, 2.97], [0.73, 10.09, 8.91], [9.82, 5.45, 6.88], [4.56, 1.1, 8.46], [2.64, 9.86, 0.62], [1.53, 5.75, 5.54], [2.5, 4.71, 3.31], [5.05, 10.2, 1.78], [5.03, 3.8, 3.81], [7.23, 9.71, 2.84], [7.67, 0.67, 7.88], [6.19, 8.05, 0.64], [9.18, 10.53, 6.1], [1.74, 6.43, 8.46], [6.67, 5.25, 6.8], [7.15, 6.66, 8.99], [2.63, 7.93, 5.31], [8.69, 3.74, 2.3], [9.51, 1.92, 4.01], [5.42, 3.45, 9.19], [10.34, 9.02, 1.35], [4.63, 6.23, 10.24], [1.65, 3.77, 8.19], [4.91, 7.26, 7.83], [7.34, 8.92, 7.46], [2.97, 1.54, 1.2], [0.2, 6.64, 0.83], [8.54, 5.94, 0.6], [6.84, 10.76, 5.34], [7.66, 1.87, 10.23]], "Si": [[6.3, 2.82, 10.38], [2.6, 9.31, 6.13], [1.91, 0.32, 1.45], [7.75, 4.81, 1.53], [9.89, 6.17, 10.41], [7.2, 3.69, 6.57], [10.51, 9.6, 5.64], [9.01, 3.45, 3.89], [0.77, 0.83, 9.52], [3.65, 5.44, 0.48], [7.92, 0.47, 9.45], [7.67, 10.34, 6.71], [1.37, 4.99, 9.24], [10.61, 7.59, 2.09], [9.96, 10.47, 0.74]]}}, "density": {"method": "The volume that VASP's r²SCAN+rVV10 gave after the learned potential's quench.", "known_error": "It was 4% from the measured density (root mean square) in 45 oxide glasses and dense films.", "g_per_cm3": 6.69}, "thermal_conductivity": {"method": "Calculated by the harmonic theory of Allen and Feldman, in r²SCAN+rVV10 without spin, by our plane-wave PAW DFT code. That relaxed the cell's atoms again at its volume, to 0.003 eV/Å, and found its force constants by perturbation theory, at 500 eV and Γ. They were interpolated to 4×4×4 wavevectors, with the long-ranged forces of the Born charges. A mode's diffusivity sums its couplings to the others by the heat flux, and we gave that sum's delta function a Gaussian's standard deviation of 1.3 meV, which is four spacings of the lower half of the modes. The modes have Bose–Einstein statistics, and the structure is frozen at every temperature. Anharmonicity, the long free paths of sound waves, any electrons' heat and a film's interfaces are left out.", "known_error": "It usually reads low, and it failed its check on films. For about 55 bulk oxide glasses at room temperature, it gave a median 0.8 of the measured value, and 0.65 to 1.1 for eight in ten. About a quarter of those were measured as diffusivities, which we multiplied by our own heat capacities. For 19 oxide and nitride films the median was 0.8 too, but that range was 0.5 to 1.6, and it predicted the changes between one laboratory's films no better than assuming none. In–Zn and In–Ga–Zn oxides read 0.45 to 0.75, and no oxide of Hf or Zr could be checked. Other temperatures are nearly unchecked, and the cold values can be much lower still, as Si₃N₄'s was at 100 K.", "at_300_k_w_per_m_k": 0.687, "along_x_y_and_z_at_300_k_w_per_m_k": [0.694, 0.675, 0.693], "by_temperature_w_per_m_k": {"100 K": 0.323, "150 K": 0.454, "200 K": 0.555, "250 K": 0.63, "300 K": 0.687, "400 K": 0.762, "500 K": 0.807, "600 K": 0.835}}, "dielectric_response": {"method": "Perturbation theory in r²SCAN+rVV10 by our DFT code, on a shifted 2×2×2 mesh, with the ions' part from the harmonic modes at Γ. One soft mode can dominate that part in a cell.", "known_error": "These weren't themselves checked against measurements. In 356 oxide cells both constants were a median 2% above those of a method in VASP, whose static constant erred by about 25% against measured oxides. That one was 1.6 to 1.8 times too high for five of nine films with much La or Zr, and only 0.4 to 0.6 of the four highest measured constants, those of Nb₂O₅, SrTa₂O₆, LaLuO₃ and a bismuth borate.", "electronic_dielectric_constant": 3.74, "static_dielectric_constant": 12.8, "mean_born_charges_e": {"Hf": 4.69, "N": -2.48, "O": -2.18, "Si": 3.49}}, "run_times": ["r²SCAN+rVV10 relaxation, perturbation theory with a field and Allen–Feldman sums in our DFT code (101 atoms): 739 s on 16 vCPUs (AMD EPYC)."]}